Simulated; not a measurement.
{"formula": "Ca2C2I", "space_group": "P-1", "property": "electric field gradients and quadrupole couplings", "method": {"name": "r²SCAN", "program": "dft", "known_error": "In our tests on 74 crystals, 83 quadrupole couplings of various elements lay typically 10% from the measured ones, and within 25% four times in five, though small ones can be far off."}, "notes": ["The gradients are for atoms at rest. Vzz is the tensor's principal value of largest size. A coupling is the size of eQVzz/h, for the isotope's tabulated quadrupole moment Q (Stone, IAEA, INDC(NDS)-0833, 2021). A site's number counts its element's sites in the structure's order.", "Spin–orbit coupling is left out, which can move the gradients at and beside I. In our tests it moved some heavy elements' by next to nothing, and Bi's in Bi₂Se₃ by over half."], "structure": {"cell": {"a": 4.227, "b": 7.338, "c": 7.648, "alpha": 78.25, "beta": 77.11, "gamma": 87.54}, "sites": [["Ca", "2i", 0.0073, 0.3452, 0.3361], ["Ca", "2i", 0.3361, 0.1163, 0.6988], ["C", "2i", 0.1322, 0.9791, 0.4465], ["C", "2i", 0.4069, 0.4343, 0.4978], ["I", "2i", 0.2634, 0.7385, 0.0109]], "relaxed_in": "r²SCAN", "starting_structure": "a calculated one from the Open Quantum Materials Database"}, "values": {"sites": {"Ca1": {"Vzz_1e21_V_per_m2": 2.21, "asymmetry": 0.27, "isotope": "43Ca", "quadrupole_coupling_size_MHz": 2.18, "highest_NQR_line_MHz": 0.464}, "Ca2": {"Vzz_1e21_V_per_m2": -3.01, "asymmetry": 0.33, "isotope": "43Ca", "quadrupole_coupling_size_MHz": 2.97, "highest_NQR_line_MHz": 0.63}, "C1": {"Vzz_1e21_V_per_m2": -5.71, "asymmetry": 0.09}, "C2": {"Vzz_1e21_V_per_m2": -5.69, "asymmetry": 0.42}, "I": {"Vzz_1e21_V_per_m2": 8.25, "asymmetry": 0.72, "Vzz_axis": "at 41° to its shortest bond (to Ca)", "isotope": "127I", "quadrupole_coupling_size_MHz": 137, "highest_NQR_line_MHz": 38.0}}}, "ground_state": {"method": "r²SCAN", "program": "dft", "energy_above_hull_meV_per_atom": 37, "magnetic_order": "none"}, "notes_on_the_results": {"notes": ["By Löwdin's projections, I's p orbital along the axis of Vzz holds 1.77 electrons, and the two across it 1.83 each on average. These counts move charge from anions to cations, so they compare only between sites with like neighbours, and to about 0.03 electron. In our tests an imbalance of under 0.2 electron followed the gradient poorly.", "At Ca1, Ca2, C1 and C2, a coarser mesh of k-points may change the gradient by up to a quarter, or by 0.04 × 10²¹ V/m² where it is small."]}, "run_times": {"this_property": ["r²SCAN single point with electric field gradients, 2 runs (10 atoms): 52 s (882 k-points) and 2.0 min (1,890 k-points) on 16 vCPUs (Intel Xeon).", "r²SCAN single point (10 atoms, 432 k-points): 33 s on 16 vCPUs (Intel Xeon).", "Together these used 55 vCPU-minutes."]}}